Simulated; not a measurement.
{"material": "amorphous Ti₀.₉Ga₀.₁O₁.₉₅ on GaN", "family": "amorphous insulators on GaN and silicon carbide", "design": {"channel": "GaN", "host": "Ti", "guest": "Ga", "share": 0.1, "nitrogen": 0}, "what": "one cell of amorphous Ti₀.₉Ga₀.₁O₁.₉₅", "formula": "Ga4Ti32O70", "method": "Quenched from the melt with the learned potential PET-MAD, which also gave the vibrations, and relaxed with its cell in r²SCAN (our DFT code). The gap with vibrations is from one snapshot, so its difference from the gap at rest is noisy. A gap is at Γ. It passes over one filled level for every 20 anions, and up to as many empty ones that are spread over fewer than ten atoms. The number of empty levels that are passed over is 0 in r²SCAN, 0 in HSE06, and in dielectric-dependent PBE0 0 at rest and 1 in the snapshot. So those four gaps may not all end on the same level. With no empty level passed over in each, and the same filled ones, the gaps would be 3.28, 4.46, 5.05 and 4.61 eV. Our DFT code is version 0.2.0, and VASP is version 6.6.1, in our patched build r10. PET-MAD gives forces in two ways, as the gradient of its energy and by a quicker direct prediction, which needn't agree with it. This cell was quenched with the gradient, and the glasses in the method's own check against measurements with the direct forces. The optical permittivity is from r²SCAN in VASP.", "check_against_measurements": {"summary": "Barriers for holes were compared with 18 photoemission values from three groups, mostly of simple oxides on GaN. A change of insulator within one group's values was 0.63 eV off, against 1.03 eV for predicting no change, but among the metal oxides alone it was hardly better than predicting no change. Barriers for electrons failed the same check (1.6 eV off, no better than no change), and oxynitrides, the interface's own dipole and the other properties are unchecked.", "properties": {"barrier for holes": {"bar": "missed, with an error in a change of 0.63 eV, where 0.5 was allowed and predicting no change gives 1.03", "least_change_taken_as_resolved": "0.65 eV"}}, "failed": {"barrier for electrons": "an error in a change of 1.63 eV, against a bar of 0.50 and 1.60 for predicting no change"}}, "known_limit": "Against 12 measured cases on GaN and SiC, ten of this method's conduction edges were within about 0.8 eV, as often high as low. MgO's was about 3 eV too low, and that of an oxide of Al and Ti 1.5 eV too high. So a change in the barrier for electrons between insulators was no better than predicting none.", "caveats": ["By our own rule, a cell is partly crystallised if its cations' strongest Bragg peak is over half a perfect crystal's. Glassy ones have 0.15 to 0.4 of it, and some lie between.", "The hybrid's gaps of these glasses can miss those of real films by about 2 eV either way. Silica's is 9.9 eV against a measured 8.9 (Afanas'ev and Stesmans, 2000), and MgO's barriers on GaN are 2.3 eV for holes and 0.1 for electrons, against a measured 1.2 and 2.8 (Supardan and colleagues, 2019)."], "quench_ps": 13.8, "partly_crystallised": false, "density_g_cm3": 3.415, "optical_permittivity_zz": 4.308, "gap_ev": {"r2scan": 3.276, "hse06": 4.461, "dielectric_dependent_pbe0": 5.054, "dielectric_dependent_pbe0_with_vibrations": 4.805}, "cations": {"Ga": {"anions_around": 4.25, "median_bond_angstrom": 1.861}, "Ti": {"anions_around": 5.312, "median_bond_angstrom": 1.918}}, "largest_force_left_ev_angstrom": 0.047, "structure_from_learned_potential": {"lattice_angstrom": [[11.391, 0.0, 0.0], [0.0, 11.391, 0.0], [0.0, 0.0, 11.391]], "sites_fractional": [["Ti", 0.4892, 0.5809, 0.078], ["O", 0.1477, 0.168, 0.8412], ["O", 0.5108, 0.8904, 0.0141], ["Ti", 0.3075, 0.6505, 0.4804], ["O", 0.534, 0.6621, 0.9419], ["O", 0.8081, 0.172, 0.2226], ["O", 0.9947, 0.8952, 0.8087], ["Ti", 0.6408, 0.1627, 0.4642], ["O", 0.2367, 0.8694, 0.125], ["O", 0.6846, 0.1934, 0.8215], ["O", 0.3182, 0.8323, 0.7196], ["O", 0.7756, 0.8392, 0.0694], ["O", 0.5434, 0.7883, 0.3352], ["O", 0.436, 0.2205, 0.8323], ["Ti", 0.4097, 0.2873, 0.0748], ["Ga", 0.072, 0.6225, 0.9445], ["Ti", 0.4948, 0.9425, 0.3628], ["O", 0.2381, 0.1247, 0.4503], ["Ti", 0.3003, 0.1385, 0.8752], ["Ti", 0.8321, 0.18, 0.8797], ["O", 0.7495, 0.4281, 0.1711], ["Ti", 0.3786, 0.9569, 0.0717], ["Ti", 0.7895, 0.9188, 0.4684], ["O", 0.9276, 0.6898, 0.9188], ["O", 0.0745, 0.4682, 0.8838], ["O", 0.6351, 0.672, 0.1221], ["O", 0.5614, 0.2412, 0.1005], ["Ti", 0.0618, 0.7703, 0.4335], ["O", 0.7159, 0.5972, 0.3702], ["O", 0.3619, 0.2931, 0.2295], ["O", 0.5367, 0.5085, 0.2302], ["O", 0.3694, 0.1116, 0.0325], ["Ti", 0.1084, 0.3018, 0.9335], ["Ti", 0.7077, 0.2768, 0.1521], ["O", 0.5572, 0.1586, 0.598], ["Ti", 0.8821, 0.199, 0.5917], ["O", 0.0157, 0.5519, 0.6666], ["O", 0.2658, 0.2898, 0.9727], ["O", 0.8692, 0.4162, 0.3965], ["Ti", 0.5603, 0.2449, 0.7392], ["Ga", 0.244, 0.3976, 0.5398], ["O", 0.3679, 0.6658, 0.1362], ["Ga", 0.1551, 0.6293, 0.6831], ["Ti", 0.9483, 0.4358, 0.7678], ["Ti", 0.6865, 0.519, 0.7154], ["Ti", 0.1889, 0.1297, 0.6026], ["O", 0.5777, 0.4029, 0.7222], ["Ti", 0.9687, 0.9722, 0.6606], ["O", 0.2216, 0.7234, 0.3494], ["O", 0.8893, 0.0625, 0.9761], ["Ti", 0.9269, 0.1535, 0.113], ["Ti", 0.4752, 0.4365, 0.3581], ["Ti", 0.6272, 0.7829, 0.9924], ["O", 0.2609, 0.9646, 0.909], ["Ti", 0.4065, 0.9421, 0.6481], ["O", 0.5603, 0.5059, 0.4723], ["O", 0.737, 0.2827, 0.5475], ["O", 0.6357, 0.6681, 0.7125], ["O", 0.8158, 0.8624, 0.324], ["O", 0.1583, 0.706, 0.8269], ["O", 0.4886, 0.1261, 0.3762], ["O", 0.6195, 0.3116, 0.3635], ["O", 0.9766, 0.6438, 0.4428], ["O", 0.1104, 0.4349, 0.4574], ["O", 0.729, 0.8269, 0.8608], ["O", 0.274, 0.5402, 0.6135], ["O", 0.4463, 0.7009, 0.5248], ["O", 0.3986, 0.9308, 0.4887], ["O", 0.6866, 0.7903, 0.5242], ["Ti", 0.1859, 0.8771, 0.7983], ["O", 0.2043, 0.2797, 0.6394], ["O", 0.3722, 0.3256, 0.4624], ["O", 0.3445, 0.5313, 0.3819], ["O", 0.13, 0.6339, 0.0917], ["O", 0.554, 0.9182, 0.7032], ["O", 0.3276, 0.0753, 0.6994], ["O", 0.0411, 0.8229, 0.2724], ["O", 0.6412, 0.9922, 0.4204], ["O", 0.4393, 0.4377, 0.0294], ["O", 0.0336, 0.2693, 0.0647], ["O", 0.8124, 0.904, 0.6487], ["O", 0.7991, 0.2581, 0.0203], ["O", 0.9714, 0.8909, 0.5069], ["O", 0.1684, 0.7337, 0.5583], ["Ti", 0.8832, 0.8016, 0.1904], ["Ti", 0.7271, 0.5757, 0.2147], ["O", 0.0407, 0.0744, 0.1909], ["O", 0.1372, 0.9678, 0.6691], ["O", 0.7737, 0.5112, 0.5831], ["O", 0.8069, 0.0901, 0.487], ["Ti", 0.2277, 0.7127, 0.1845], ["O", 0.9439, 0.3508, 0.6214], ["Ti", 0.9721, 0.4856, 0.5014], ["Ti", 0.8902, 0.8392, 0.9316], ["Ti", 0.3527, 0.2002, 0.3664], ["Ga", 0.0938, 0.9329, 0.1622], ["O", 0.9518, 0.2887, 0.8433], ["O", 0.4167, 0.9731, 0.2236], ["O", 0.9904, 0.8589, 0.0616], ["O", 0.808, 0.4851, 0.8168], ["Ti", 0.6787, 0.8221, 0.7], ["O", 0.8744, 0.1064, 0.7229], ["O", 0.0239, 0.1201, 0.5679], ["Ti", 0.5915, 0.6871, 0.4458], ["Ti", 0.7216, 0.4219, 0.4535], ["O", 0.8691, 0.6483, 0.1881]]}, "structure_after_r2scan": {"lattice_angstrom": [[11.49, 0.281, 0.538], [0.281, 11.204, -0.212], [0.538, -0.212, 11.107]], "sites_fractional": [["Ti", 0.5023, 0.5633, 0.0836], ["O", 0.1302, 0.1846, 0.8305], ["O", 0.5342, 0.8703, 0.0389], ["Ti", 0.3132, 0.6639, 0.4833], ["O", 0.5768, 0.6242, 0.9364], ["O", 0.7712, 0.1608, 0.2373], ["O", 0.9887, 0.8735, 0.7781], ["Ti", 0.6523, 0.174, 0.4636], ["O", 0.2471, 0.8684, 0.1094], ["O", 0.6734, 0.2076, 0.8214], ["O", 0.3234, 0.8489, 0.7311], ["O", 0.7968, 0.8249, 0.0598], ["O", 0.5646, 0.7999, 0.3335], ["O", 0.4273, 0.2294, 0.8677], ["Ti", 0.4107, 0.2782, 0.05], ["Ga", 0.0772, 0.6292, 0.9597], ["Ti", 0.5159, 0.9584, 0.3662], ["O", 0.2546, 0.1301, 0.4473], ["Ti", 0.277, 0.1433, 0.8805], ["Ti", 0.8166, 0.1859, 0.8818], ["O", 0.7807, 0.417, 0.1753], ["Ti", 0.3928, 0.9444, 0.0959], ["Ti", 0.7986, 0.9297, 0.4729], ["O", 0.928, 0.6501, 0.8919], ["O", 0.063, 0.4652, 0.9048], ["O", 0.6529, 0.6525, 0.1295], ["O", 0.5496, 0.245, 0.1069], ["Ti", 0.0721, 0.7685, 0.4259], ["O", 0.7238, 0.5992, 0.3682], ["O", 0.3294, 0.2474, 0.2004], ["O", 0.5523, 0.4673, 0.2128], ["O", 0.3591, 0.0678, 0.0094], ["Ti", 0.0778, 0.2992, 0.9477], ["Ti", 0.683, 0.289, 0.1828], ["O", 0.5498, 0.1798, 0.6005], ["Ti", 0.8855, 0.2181, 0.5878], ["O", 0.0102, 0.5546, 0.6738], ["O", 0.2341, 0.2738, 0.9883], ["O", 0.8759, 0.4244, 0.4164], ["Ti", 0.5492, 0.2577, 0.7515], ["Ga", 0.252, 0.3962, 0.5207], ["O", 0.39, 0.6731, 0.1422], ["Ga", 0.147, 0.6235, 0.6822], ["Ti", 0.9283, 0.4615, 0.798], ["Ti", 0.644, 0.5462, 0.766], ["Ti", 0.1873, 0.1429, 0.601], ["O", 0.5536, 0.4204, 0.7483], ["Ti", 0.971, 0.9813, 0.6475], ["O", 0.2349, 0.7332, 0.3544], ["O", 0.8721, 0.0506, 0.9539], ["Ti", 0.8876, 0.1248, 0.1094], ["Ti", 0.4894, 0.4402, 0.3662], ["Ti", 0.6537, 0.7617, 0.0054], ["O", 0.1787, 0.9777, 0.9093], ["Ti", 0.4145, 0.9566, 0.6611], ["O", 0.5588, 0.5223, 0.4804], ["O", 0.7335, 0.2933, 0.5579], ["O", 0.5953, 0.6946, 0.7129], ["O", 0.8352, 0.8561, 0.322], ["O", 0.1624, 0.7013, 0.8262], ["O", 0.5218, 0.1361, 0.3565], ["O", 0.6346, 0.3229, 0.3691], ["O", 0.9879, 0.6455, 0.452], ["O", 0.1183, 0.426, 0.4486], ["O", 0.739, 0.7996, 0.8516], ["O", 0.2755, 0.5403, 0.6013], ["O", 0.4424, 0.724, 0.5259], ["O", 0.417, 0.9541, 0.4972], ["O", 0.6913, 0.7981, 0.5278], ["Ti", 0.1681, 0.8718, 0.7803], ["O", 0.21, 0.2937, 0.6372], ["O", 0.3821, 0.3246, 0.4288], ["O", 0.3615, 0.5445, 0.3724], ["O", 0.1662, 0.6152, 0.0872], ["O", 0.5551, 0.9449, 0.7229], ["O", 0.3247, 0.0922, 0.7113], ["O", 0.0653, 0.7882, 0.2539], ["O", 0.6518, 0.9985, 0.4368], ["O", 0.4244, 0.4367, 0.0302], ["O", 0.0023, 0.2289, 0.0772], ["O", 0.8116, 0.9162, 0.6449], ["O", 0.7709, 0.2398, 0.0358], ["O", 0.9822, 0.9052, 0.4927], ["O", 0.1646, 0.7442, 0.5706], ["Ti", 0.9193, 0.8066, 0.1847], ["Ti", 0.7675, 0.5723, 0.2088], ["O", 0.9814, 0.9927, 0.1541], ["O", 0.1364, 0.9814, 0.6619], ["O", 0.7396, 0.5304, 0.6138], ["O", 0.8179, 0.0989, 0.4831], ["Ti", 0.2308, 0.7154, 0.1825], ["O", 0.9303, 0.3663, 0.6408], ["Ti", 0.9818, 0.4865, 0.5101], ["Ti", 0.8924, 0.8066, 0.906], ["Ti", 0.3669, 0.1784, 0.3346], ["Ga", 0.1084, 0.9335, 0.0559], ["O", 0.9269, 0.3063, 0.865], ["O", 0.4036, 0.9994, 0.2482], ["O", 0.0236, 0.8026, 0.0155], ["O", 0.7759, 0.4943, 0.8374], ["Ti", 0.6718, 0.8306, 0.7007], ["O", 0.8772, 0.1204, 0.7173], ["O", 0.0322, 0.138, 0.5548], ["Ti", 0.5966, 0.6986, 0.4515], ["Ti", 0.7226, 0.4435, 0.4799], ["O", 0.9022, 0.6457, 0.169]]}, "run_times": ["r²SCAN and HSE06 on the channel's crystal in our DFT code (4 atoms): 11 s on 16 vCPUs (Intel Xeon).", "melt and quench of the insulator on the channel with PET-MAD, 10 runs (289 atoms): 696 to 1,691 s each on 16 vCPUs (AMD EPYC, Intel Xeon).", "r²SCAN relaxation of the stack in our DFT code, 10 runs (379 atoms): 372 to 1,015 s each on 16 vCPUs (AMD EPYC, Intel Xeon).", "melt, quench and vibrations of the glass with PET-MAD, on its energy's gradient, 6 runs (106 atoms): 3,658 to 5,012 s each on 4 vCPUs (AMD EPYC).", "r²SCAN relaxation of the glass in our DFT code, 6 runs (106 atoms): 174 to 737 s each on 16 vCPUs (AMD EPYC, Intel Xeon).", "levels of the glass in our DFT code, once with HSE06 and twice with dielectric-dependent PBE0, 6 runs (106 atoms): 296 to 1,195 s each on 16 vCPUs (AMD EPYC, Intel Xeon)."]}